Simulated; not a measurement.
{"formula": "LaScS3", "space_group": "Pnma", "property": "orbital make-up of the electronic states", "method": {"name": "r²SCAN, with Löwdin's projections of the states", "program": "our DFT code", "known_error": "In our tests on 61 crystals, our DFT code and VASP agreed within 0.05 eV on a centre and 1 point on a share nine times in ten, but another choice of orbitals often changes a share by 10 to 60% of itself, and typically moves a centre by 0.1 eV, or by 0.3 for an early metal's d and 0.7 for a metal's p."}, "notes": ["Our DFT code projects the states on free atoms' orbitals, made orthogonal by Löwdin's method, and our own script averages over energy, so counts and shares are approximate.", "A shell's centre is the mean energy of the middle 80% of its filled states, over all its element's atoms, and its marks are the means around their 10% and 90% points. Its count includes its share of the bonds, so a formally empty shell has one too.", "The shares of the highest filled and the lowest empty state are means over any states that are degenerate with them. Those within 0.3 eV can differ, since a flatter band nearby can outweigh that state.", "The rest of the states lies in shells that aren't named, such as most elements' outer s, or in no orbital, as between the atoms. Most metals' empty p shells aren't projected on, so their neighbours' counts and shares take in part of that weight.", "The d shells of La and Sc are wide enough to take in part of the neighbours' states, so their weight in the filled states can be too high.", "The f shell of La is empty in the free atom, so its count is mixed in from other states, and its weight in the filled states depends much on the projection.", "r²SCAN puts the empty f levels of La too low, so their share of the lowest empty states can be too high."], "caution": "The crystal's structure or ground state is in some doubt; see the notes after the results.", "values": {"filled_shells": {"La 5d": {"electrons_per_atom": 1.7, "centre_eV": null, "lower_mark_eV": null, "upper_mark_eV": -1.9}, "La 4f": {"electrons_per_atom": 0.2, "centre_eV": -2.09, "lower_mark_eV": -3.6, "upper_mark_eV": -1.0}, "Sc 3d": {"electrons_per_atom": 1.6, "centre_eV": null, "lower_mark_eV": null, "upper_mark_eV": -1.5}, "S 3p": {"electrons_per_atom": 4.7, "centre_eV": -2.72, "lower_mark_eV": -4.2, "upper_mark_eV": -1.2}}, "shares_within_0.3_eV_of_the_valence_band_top_percent": {"S 3p": 91, "Sc 3d": 3, "La 4f": 2, "La 5d": 1, "the rest": 3}, "shares_within_0.3_eV_of_the_conduction_band_bottom_percent": {"La 5d": 47, "Sc 3d": 38, "La 4f": 4, "S 3p": 4, "the rest": 7}, "shares_of_the_highest_filled_state_percent": {"S 3p": 95, "La 5d": 1, "La 4f": 1, "the rest": 2}, "shares_of_the_lowest_empty_state_percent": {"La 5d": 51, "Sc 3d": 38, "La 4f": 2, "S 3p": 2, "the rest": 7}}, "structure": {"cell": {"a": 8.124, "b": 3.952, "c": 13.515}, "sites": [["La", "4c", 0.0825, 0.25, 0.1735], ["Sc", "4c", 0.3393, 0.25, 0.9457], ["S", "4c", 0.1924, 0.25, 0.7836], ["S", "4c", 0.3413, 0.25, 0.5149], ["S", "4c", 0.481, 0.25, 0.113]], "relaxed_in": "r²SCAN", "starting_structure": "a calculated one from the Alexandria database"}, "ground_state": {"method": "r²SCAN", "program": "our DFT code", "energy_above_hull_meV_per_atom": 33, "magnetic_order": "none"}, "notes_on_the_results": {"notes": ["Part of La 5d lies far down, among the s bands, which pull its lower mark down to −12.3 eV, and can pull its centre too, which comes out at −4.10 eV, so neither is given as a value.", "Part of Sc 3d lies far down, among the s bands, which pull its lower mark down to −9.7 eV, and can pull its centre too, which comes out at −3.25 eV, so neither is given as a value.", "Energies are from the valence-band top, and states are counted down to −12 eV, or −17 for La 5d, Sc 3d and S 3p. A shell may have gaps between its marks, so its centre is a mean and needn't be a level. Weight in a distant band can pull a mark far out, and the centre too.", "The remaining notes are on the crystal's structure and ground state.", "The crystal lies 33 meV per atom above another structure of this formula, one from the Materials Project in space group Pnma too but with its atoms arranged differently.", "At its size, the gap in r²SCAN is typically 20 to 40% too narrow, by our tests, and can be under half the real one."]}, "run_times": {"this_property": ["Our DFT code, r²SCAN single point with density of states (20 atoms, 96 k-points, 392-point k-mesh for the density of states): 36 s on 16 vCPUs (AMD EPYC)."]}}